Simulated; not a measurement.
{"formula": "CaSO4", "space_group": "I4_1/amd", "property": "refractive index and optical absorption", "method": {"name": "r²SCAN by independent particles, moved to HSE06's gap, without excitons, local fields, phonons or spin–orbit coupling", "program": "dft", "known_error": "In our tests on 54 crystals with direct gaps over 1.2 eV, it missed the refractive index measured below the gap by 3% on average, while Abbe numbers were about a quarter too high, and absorption near the edge was often only half the measured."}, "notes": ["The onsets share the error of HSE06's gap. In our tests on 19 crystals other than halides to which it gave over 6 eV, HSE06 missed the measured gap, mostly an edge of absorption, by 0.65 eV on average, and was usually too narrow.", "The remaining notes are on the crystal's structure and ground state.", "The gap in r²SCAN is typically 20 to 30% too narrow, by our tests."], "values": {"refractive_index_at_long_wavelengths": 1.63, "electronic_permittivity": 2.67, "refractive_index_at_589_nm": 1.64, "refractive_index_at_589_nm_by_polarisation": {"across c": 1.63, "along c": 1.68}, "birefringence_at_long_wavelengths": 0.056, "birefringence_at_589_nm": 0.058, "abbe_number": 81, "onset_of_direct_absorption_at_1_per_μm_eV": 8.71, "onset_above_band_gap_eV": 0.68, "onset_of_direct_absorption_at_10_per_μm_eV": 8.94, "direct_absorption_at_589_nm_per_μm": 0, "efficiency_of_an_ideal_solar_cell_0.5_μm_thick_by_direct_absorption_percent": 0.0}, "measured": ["Measured on CaSO4 (anhydrite, Cmcm): electronic permittivity 2.5 (polycrystal, at optical frequencies).", "Measured on CaSO4 (anhydrite, Cmcm): electronic permittivity 2.5 (polycrystal, optical frequencies).", "Measured on CaSO4 (anhydrite, Cmcm): refractive index 1.587 (single crystal, at 589 nm, mean of principal indices).", "Measured on CaSO4 (P6222): refractive index 1.505 (at 589 nm, in the basal plane, uniaxial form).", "Measured on CaSO4 (γ, P6222): refractive index 1.548 (at 589 nm, along c).", "Measured on CaSO4 (anhydrite, Cmcm): refractive index 1.59.", "Measured on CaSO4 (γ-anhydrite (soluble anhydrite, anhydrite III), hexagonal, P6222): refractive index 1.5 (at 589 nm, in the basal plane, varies with preparation).", "Measured on CaSO4 (γ-anhydrite (soluble anhydrite, hexagonal), P6222): refractive index 1.56 (at 589 nm, along c, varies with preparation method and temperature).", "Measured on CaSO4 (phase not stated): refractive index 1.57 (single crystal, visible region).", "Measured on CaSO4 (γ (soluble anhydrite), hexagonal, P6222): refractive index 1.505 (at 589 nm, in the basal plane, may retain under 0.05 H2O).", "Measured on CaSO4 (γ (soluble anhydrite), hexagonal, P6222): refractive index 1.548 (at 589 nm, along c, may retain under 0.05 H2O).", "Measured on CaSO4 (anhydrite, Cmcm): size of the birefringence 0.044 (at 589 nm, gamma minus alpha)."], "structure": {"origin_choice": 2, "cell": {"a": 6.999, "c": 6.06}, "sites": [["Ca", "4a", 0, 0.75, 0.125], ["S", "4b", 0, 0.25, 0.375], ["O", "16h", 0, 0.0812, 0.2279]], "relaxed_in": "r²SCAN", "starting_structure": "a calculated one from the Alexandria database"}, "ground_state": {"method": "r²SCAN", "program": "dft", "energy_above_hull_meV_per_atom": 16, "magnetic_order": "none"}, "notes_on_the_results": {"notes": ["Every transition is moved up by 1.24 eV, which makes the least direct gap 8.03 eV, as in HSE06. That is also its band gap.", "The transition across r²SCAN's least direct gap, at Γ, is forbidden or nearly so: its Kane energy 2|p|²/m is under 0.01 eV. The first transition at that point whose mean Kane energy is 1 eV or more lies 1.25 eV higher.", "Direct absorption that is under 1 per μm, but can still matter in a thick piece, begins at the least direct gap of 8.03 eV.", "Some polarisation reaches 1 per μm at 8.71 eV, and at 8.86 eV all of them do, a spread of 0.15 eV. By axis, it is first reached at 8.71 eV across c and 8.86 eV along c.", "Up to 15 eV, the mean ε₂, smoothed by 0.1 eV, has peaks of 2.9 at 10.4 eV and 4.2 at 12.4 eV.", "The remaining notes are on the crystal's structure and ground state.", "The crystal lies 16 meV per atom above another structure of this formula, a measured one (COD 9017811) in space group Cmcm."]}, "run_times": {"this_property": ["HSE06 single point with band energies (12 atoms, 32 k-points, bands at 1 k-point): 6 s on 16 vCPUs (AMD EPYC).", "r²SCAN single point with independent-particle optics (12 atoms, 5×5×5 k-mesh, 89 bands, k·p interpolation between the k-points): 36 s on 4 vCPUs (Intel Xeon).", "r²SCAN single point with independent-particle optics (12 atoms, 5×5×5 k-mesh, 1 k-point for the optics, 36 empty bands): 9 s on 4 vCPUs (Intel Xeon).", "Together these used 4.6 vCPU-minutes."]}}